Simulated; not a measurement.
{"material": "amorphous Ge₀.₇Hf₀.₃O₁.₇₁N₀.₁₉ on InP", "family": "amorphous insulators on silicon, germanium and other cubic channels", "design": {"channel": "InP", "host": "Ge", "guest": "Hf", "share": 0.3, "nitrogen": 0.1}, "what": "one cell of amorphous Ge₀.₇Hf₀.₃O₁.₇₁N₀.₁₉", "formula": "Hf12Ge28N8O68", "method": "Quenched from the melt with the learned potential PET-MAD, which also gave the vibrations, and relaxed with its cell in r²SCAN (our DFT code). The gap with vibrations is from one snapshot, so its difference from the gap at rest is noisy. A gap is at Γ. It passes over one filled level for every 20 anions, and up to as many empty ones that are spread over fewer than ten atoms. The optical permittivity is from r²SCAN in VASP.", "check_against_measurements": {"summary": "This method failed its check, against internal photoemission from one group on 12 channels and photoemission from seven groups on silicon. Between channels, a change in the insulator's conduction edge over the channel's valence edge was 0.68 eV off (root mean square), where 0.5 was allowed and predicting no change gives 0.70. A change of insulator was 0.69 eV off for electrons, against 0.64, and 0.87 for holes, against 0.92. Without silica, both were about twice as far off as predicting no change. Against internal photoemission, the conduction edges of insulators other than silica lay 0.5 eV too low on silicon, on average, and 0.5 eV too high on germanium. Barriers for holes were 0.7 eV too high on average, and Al₂O₃'s and HfO₂'s on silicon 0.9 to 2.3 eV too high. Nine of the alloy channels weren't compared, SiGe among them. The channel's gap, which the barrier for electrons subtracts, is unchecked, as are the density, the permittivity and the bonds.", "properties": {}}, "caveats": ["By our own rule, a cell is partly crystallised if its cations' strongest Bragg peak is over half a perfect crystal's. Glassy ones have 0.15 to 0.4 of it, and some lie between.", "The hybrid's gaps of these glasses can miss those of real films by about 2 eV either way. Silica's is 9.9 eV against a measured 8.9 (Afanas'ev and Stesmans, 2000)."], "quench_ps": 13.8, "partly_crystallised": false, "density_g_cm3": 5.461, "optical_permittivity_zz": 3.364, "gap_ev": {"r2scan": 3.508, "hse06": 4.559, "dielectric_dependent_pbe0": 5.757, "dielectric_dependent_pbe0_with_vibrations": 5.595}, "cations": {"Ge": {"anions_around": 4.179, "median_bond_angstrom": 1.776}, "Hf": {"anions_around": 6.333, "median_bond_angstrom": 2.141}}, "largest_force_left_ev_angstrom": 0.041, "structure_from_learned_potential": {"lattice_angstrom": [[11.839, 0.0, 0.0], [0.0, 11.839, 0.0], [0.0, 0.0, 11.839]], "sites_fractional": [["Ge", 0.5583, 0.7931, 0.6386], ["O", 0.2402, 0.836, 0.7426], ["O", 0.747, 0.5974, 0.8339], ["O", 0.3829, 0.3932, 0.6847], ["O", 0.4466, 0.4921, 0.4841], ["O", 0.4826, 0.1728, 0.5939], ["Ge", 0.8713, 0.6031, 0.7545], ["Ge", 0.9165, 0.8017, 0.8967], ["O", 0.1202, 0.1653, 0.4427], ["Hf", 0.3472, 0.907, 0.8908], ["O", 0.224, 0.4152, 0.1304], ["O", 0.2176, 0.8422, 0.9908], ["Hf", 0.6596, 0.0853, 0.5818], ["Hf", 0.4708, 0.2154, 0.3874], ["O", 0.5577, 0.4469, 0.1754], ["O", 0.6354, 0.4452, 0.6069], ["O", 0.3061, 0.2317, 0.0328], ["Hf", 0.5556, 0.309, 0.6919], ["O", 0.2581, 0.4722, 0.8722], ["O", 0.7904, 0.9527, 0.2817], ["Ge", 0.6751, 0.2885, 0.9547], ["Ge", 0.8532, 0.7375, 0.1182], ["O", 0.4101, 0.4757, 0.033], ["O", 0.5747, 0.0679, 0.4338], ["Ge", 0.2917, 0.3459, 0.7949], ["Ge", 0.2563, 0.1391, 0.4932], ["O", 0.6053, 0.3183, 0.3792], ["N", 0.7588, 0.4063, 0.0055], ["O", 0.9815, 0.0314, 0.0573], ["O", 0.9686, 0.669, 0.8426], ["O", 0.5667, 0.7771, 0.7825], ["O", 0.6454, 0.9821, 0.9299], ["O", 0.9369, 0.7585, 0.2419], ["O", 0.6146, 0.6738, 0.571], ["Ge", 0.2583, 0.1656, 0.9113], ["Hf", 0.2757, 0.7736, 0.1374], ["O", 0.2844, 0.6069, 0.6461], ["O", 0.1694, 0.2688, 0.8371], ["O", 0.166, 0.751, 0.2883], ["Ge", 0.507, 0.5726, 0.1026], ["Ge", 0.26, 0.5029, 0.0159], ["O", 0.435, 0.7912, 0.9688], ["Hf", 0.4334, 0.3102, 0.1017], ["O", 0.8195, 0.0277, 0.5018], ["N", 0.1912, 0.0309, 0.8936], ["O", 0.7868, 0.414, 0.2545], ["Ge", 0.8903, 0.0163, 0.3723], ["Ge", 0.0507, 0.8485, 0.2603], ["O", 0.092, 0.3795, 0.3337], ["O", 0.9894, 0.4283, 0.1252], ["Ge", 0.9689, 0.144, 0.1504], ["Ge", 0.3864, 0.1079, 0.6992], ["Ge", 0.1019, 0.3576, 0.1895], ["Hf", 0.5463, 0.0484, 0.0703], ["O", 0.4023, 0.2832, 0.256], ["Ge", 0.0937, 0.9391, 0.0029], ["N", 0.2483, 0.0769, 0.632], ["O", 0.4265, 0.9804, 0.7589], ["Hf", 0.8126, 0.3879, 0.5767], ["Ge", 0.0724, 0.3068, 0.4619], ["Ge", 0.724, 0.8289, 0.3286], ["O", 0.7281, 0.7333, 0.2157], ["Ge", 0.48, 0.9782, 0.3433], ["O", 0.857, 0.2305, 0.1104], ["O", 0.9317, 0.3017, 0.503], ["O", 0.9819, 0.7999, 0.0354], ["O", 0.5844, 0.8765, 0.1061], ["O", 0.8197, 0.5236, 0.4774], ["O", 0.0012, 0.9295, 0.6367], ["N", 0.5731, 0.2213, 0.0454], ["N", 0.5705, 0.8449, 0.3484], ["O", 0.5995, 0.1332, 0.747], ["O", 0.6318, 0.5573, 0.3715], ["O", 0.8197, 0.841, 0.7901], ["O", 0.6056, 0.3538, 0.8391], ["O", 0.3869, 0.8839, 0.2392], ["Ge", 0.2901, 0.751, 0.6276], ["O", 0.8056, 0.7854, 0.4515], ["O", 0.4209, 0.8061, 0.5849], ["Hf", 0.8403, 0.8898, 0.6332], ["Hf", 0.133, 0.968, 0.7278], ["O", 0.2356, 0.5634, 0.4156], ["O", 0.0129, 0.6521, 0.4409], ["O", 0.0134, 0.9291, 0.3781], ["O", 0.7828, 0.7944, 0.9926], ["O", 0.7874, 0.0398, 0.7105], ["O", 0.0985, 0.2151, 0.1503], ["O", 0.1495, 0.3799, 0.5638], ["O", 0.6497, 0.9048, 0.602], ["O", 0.771, 0.1871, 0.8997], ["O", 0.196, 0.7865, 0.5181], ["O", 0.8881, 0.4675, 0.7013], ["O", 0.8698, 0.6979, 0.6327], ["O", 0.139, 0.9118, 0.1597], ["Ge", 0.1554, 0.6808, 0.4225], ["Ge", 0.5129, 0.7966, 0.2131], ["O", 0.5091, 0.0798, 0.2352], ["N", 0.6092, 0.628, 0.0095], ["O", 0.4046, 0.0224, 0.9993], ["N", 0.4297, 0.6743, 0.1824], ["Ge", 0.5781, 0.5455, 0.5103], ["O", 0.8496, 0.5963, 0.0698], ["Ge", 0.7072, 0.0743, 0.8312], ["Ge", 0.738, 0.5546, 0.9774], ["Hf", 0.6083, 0.7948, 0.9422], ["Ge", 0.8502, 0.3789, 0.1247], ["N", 0.379, 0.213, 0.8146], ["O", 0.935, 0.132, 0.2958], ["O", 0.7049, 0.2504, 0.6004], ["O", 0.2255, 0.6346, 0.0615], ["Ge", 0.6471, 0.4316, 0.2955], ["O", 0.3584, 0.0629, 0.4016], ["O", 0.3296, 0.2708, 0.4725], ["Hf", 0.2932, 0.4694, 0.5449], ["Ge", 0.8755, 0.656, 0.4876], ["O", 0.0253, 0.9082, 0.8644]]}, "structure_after_r2scan": {"lattice_angstrom": [[11.547, -0.06, 0.51], [-0.06, 11.829, -0.195], [0.51, -0.195, 11.994]], "sites_fractional": [["Ge", 0.5449, 0.7957, 0.6509], ["O", 0.2316, 0.8345, 0.7374], ["O", 0.752, 0.6028, 0.8317], ["O", 0.3641, 0.3891, 0.688], ["O", 0.4443, 0.4981, 0.4958], ["O", 0.4829, 0.1741, 0.5994], ["Ge", 0.8781, 0.6086, 0.7396], ["Ge", 0.9123, 0.807, 0.886], ["O", 0.1238, 0.1614, 0.4361], ["Hf", 0.3594, 0.8954, 0.8782], ["O", 0.2353, 0.4082, 0.1325], ["O", 0.2198, 0.8311, 0.9712], ["Hf", 0.6566, 0.0834, 0.5839], ["Hf", 0.4819, 0.2194, 0.3857], ["O", 0.559, 0.4554, 0.1847], ["O", 0.6263, 0.4418, 0.6105], ["O", 0.3169, 0.2116, 0.0496], ["Hf", 0.5468, 0.3063, 0.7047], ["O", 0.2641, 0.4777, 0.8854], ["O", 0.7978, 0.945, 0.2828], ["Ge", 0.6759, 0.2928, 0.9518], ["Ge", 0.8653, 0.7379, 0.11], ["O", 0.4203, 0.4781, 0.0375], ["O", 0.5839, 0.071, 0.4344], ["Ge", 0.2814, 0.3461, 0.8104], ["Ge", 0.2531, 0.145, 0.4983], ["O", 0.6128, 0.3303, 0.3777], ["N", 0.7665, 0.4081, 0.9993], ["O", 0.9756, 0.0173, 0.0712], ["O", 0.9768, 0.6828, 0.8163], ["O", 0.5217, 0.7998, 0.7985], ["O", 0.6498, 0.9864, 0.9311], ["O", 0.9482, 0.7526, 0.2285], ["O", 0.6147, 0.6686, 0.6046], ["Ge", 0.2589, 0.1617, 0.9287], ["Hf", 0.2938, 0.7835, 0.117], ["O", 0.2567, 0.598, 0.6513], ["O", 0.1638, 0.2721, 0.8816], ["O", 0.1819, 0.7542, 0.2877], ["Ge", 0.5124, 0.5756, 0.111], ["Ge", 0.2677, 0.5074, 0.0267], ["O", 0.431, 0.7898, 0.9916], ["Hf", 0.4274, 0.3155, 0.1119], ["O", 0.8199, 0.0206, 0.5027], ["N", 0.1966, 0.0256, 0.897], ["O", 0.7922, 0.438, 0.2423], ["Ge", 0.8926, 0.0144, 0.3693], ["Ge", 0.0623, 0.8407, 0.2593], ["O", 0.0835, 0.372, 0.3257], ["O", 0.001, 0.4254, 0.1128], ["Ge", 0.9606, 0.1415, 0.1499], ["Ge", 0.3744, 0.1129, 0.6985], ["Ge", 0.1009, 0.3507, 0.1826], ["Hf", 0.5401, 0.0498, 0.0715], ["O", 0.4063, 0.2836, 0.2653], ["Ge", 0.0928, 0.9289, 0.0002], ["N", 0.2353, 0.0909, 0.6373], ["O", 0.4163, 0.9831, 0.7407], ["Hf", 0.8071, 0.3877, 0.5764], ["Ge", 0.0639, 0.2994, 0.4511], ["Ge", 0.7258, 0.8219, 0.3284], ["O", 0.7329, 0.7306, 0.2099], ["Ge", 0.4872, 0.9835, 0.3458], ["O", 0.8524, 0.2324, 0.1137], ["O", 0.9176, 0.2881, 0.4928], ["O", 0.9908, 0.7966, 0.0174], ["O", 0.5925, 0.8783, 0.1022], ["O", 0.8175, 0.5175, 0.4751], ["O", 0.0023, 0.9257, 0.6403], ["N", 0.5697, 0.2221, 0.0444], ["N", 0.5692, 0.8476, 0.3474], ["O", 0.5935, 0.1325, 0.7542], ["O", 0.634, 0.5713, 0.3844], ["O", 0.8022, 0.836, 0.7898], ["O", 0.6074, 0.3572, 0.8432], ["O", 0.3954, 0.8984, 0.2359], ["Ge", 0.2758, 0.7391, 0.6251], ["O", 0.7992, 0.7763, 0.4463], ["O", 0.4175, 0.7855, 0.5833], ["Hf", 0.839, 0.8872, 0.6316], ["Hf", 0.1295, 0.9687, 0.7302], ["O", 0.2386, 0.5535, 0.4171], ["O", 0.014, 0.651, 0.4177], ["O", 0.0167, 0.9286, 0.3736], ["O", 0.788, 0.7975, 0.9934], ["O", 0.7879, 0.0383, 0.7063], ["O", 0.0967, 0.2091, 0.1382], ["O", 0.1308, 0.3749, 0.5541], ["O", 0.6432, 0.9033, 0.6099], ["O", 0.7762, 0.1925, 0.8892], ["O", 0.1937, 0.7769, 0.5162], ["O", 0.8941, 0.4708, 0.6881], ["O", 0.8724, 0.699, 0.6205], ["O", 0.1478, 0.9047, 0.1501], ["Ge", 0.1639, 0.6751, 0.4123], ["Ge", 0.5161, 0.8001, 0.2147], ["O", 0.5222, 0.0876, 0.2419], ["N", 0.616, 0.6326, 0.0108], ["O", 0.4099, 0.0103, 0.9891], ["N", 0.4291, 0.6778, 0.192], ["Ge", 0.5766, 0.5491, 0.5252], ["O", 0.8642, 0.5989, 0.0517], ["Ge", 0.705, 0.0798, 0.8284], ["Ge", 0.7477, 0.5561, 0.9721], ["Hf", 0.6156, 0.7968, 0.9442], ["Ge", 0.855, 0.3827, 0.1139], ["N", 0.3746, 0.2174, 0.8176], ["O", 0.9289, 0.1352, 0.2968], ["O", 0.7012, 0.2486, 0.6071], ["O", 0.2241, 0.6361, 0.0769], ["Ge", 0.6494, 0.4483, 0.2985], ["O", 0.3627, 0.0644, 0.4119], ["O", 0.3336, 0.2752, 0.4806], ["Hf", 0.2828, 0.4609, 0.5471], ["Ge", 0.8742, 0.6512, 0.4767], ["O", 0.0124, 0.9232, 0.8641]]}, "run_times": ["r²SCAN and HSE06 on the channel's crystal in our DFT code (8 atoms): 28 s on 16 vCPUs (AMD EPYC).", "melt, quench and vibrations of the glass with PET-MAD, 6 runs (116 atoms): 2,108 to 3,482 s each on 4 vCPUs (AMD EPYC).", "r²SCAN relaxation of the glass in our DFT code, 6 runs (116 atoms): 373 to 1,327 s each on 16 vCPUs (AMD EPYC, Intel Xeon).", "levels of the glass in our DFT code, once with HSE06 and twice with dielectric-dependent PBE0, 6 runs (116 atoms): 605 to 1,160 s each on 16 vCPUs (AMD EPYC, Intel Xeon).", "melt and quench of the insulator on the channel with PET-MAD, 10 runs (253 atoms): 965 to 2,109 s each on 16 vCPUs (AMD EPYC).", "r²SCAN relaxation of the stack in our DFT code, 10 runs (253 atoms): 334 to 861 s each on 16 vCPUs (AMD EPYC, Intel Xeon)."]}